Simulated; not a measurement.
{"formula": "Sc2ZnGa2", "space_group": "C2/m", "property": "relaxed structure and formation energy", "method": {"name": "r²SCAN", "program": "dft", "known_error": "On alloys and other crystals with few anions or none in our tests, it missed measured formation enthalpies by 0.05 eV per atom and volumes by 1.5% on average. Its competing phases and elements may have used any of our builds. Put on one zero, their energies agreed within 0.13 meV per atom in nine of ten, but about one magnetic run in fifty ended in another state."}, "notes": ["A learned potential took the relaxation's first steps, and DFT finished it. No distortion of lower symmetry was looked for, except any that an order of spins or orbitals brings, so the crystal may be unstable against one.", "The hull is built from a list of measured and predicted phases of these elements, in the same method. Most of those were relaxed by a learned potential and then loosely by DFT, which in a few left the potential's cell as it was.", "In our tests the cohesive energies of 22 transition metals missed by 0.4 eV per atom on average, and a compound carries its elements' errors in proportion.", "The states at the Fermi level are averaged over about 0.1 eV.", "A label such as Sc1 counts that element's sites, in the structure's order.", "The formation energy is relative to hcp Sc (ferromagnetic in r²SCAN, unlike the real metal; the moments lower that metal by about 40 meV per Sc atom), hcp Zn and α-Ga."], "caution": "Some of these results are doubtful; see the notes after them.", "values": {"formation_energy_eV_per_atom": -0.611, "energy_above_hull_meV_per_atom": 32, "cohesive_energy_eV_per_atom": 3.65, "band_gap_eV": 0.0, "states_at_fermi_level_per_eV_per_atom": 0.43, "unenhanced_sommerfeld_coefficient_mJ_per_K2_per_mol_of_atoms": 1.02, "density_g_per_cm3": 5.33, "volume_Å3_per_atom": 18.35, "magnetic_order": "ferromagnetic", "kind_of_order_is_decided_in_this_method": false, "net_moment_μB_per_formula_unit": 0.55, "dimensions_of_bonding": 3, "is_polar": false, "nearest_neighbours_Å": {"Zn–Ga": 2.44, "Sc–Ga": 2.84}, "neighbours": {"Sc1": "7 Ga at 2.84 to 3.22 Å, 4 Zn (2 at 2.94, 1 at 2.99 and 1 at 3.12 Å) and 5 Sc at 3.41 to 3.71 Å", "Sc2": "6 Ga at 2.84 to 3.02 Å, 2 Zn at 3.08 Å and 7 Sc at 3.24 to 3.71 Å", "Zn": "4 Ga (2 at 2.44, 1 at 2.49 and 1 at 2.70 Å) and 6 Sc at 2.94 to 3.12 Å", "Ga1": "3 Zn (2 at 2.44 and 1 at 2.70 Å), 1 Ga at 2.50 Å and 6 Sc at 2.93 to 3.22 Å", "Ga2": "1 Zn at 2.49 Å, 1 Ga at 2.56 Å and 7 Sc (4 at 2.84, 1 at 2.88 and 2 at 3.02 Å)"}, "shortest_distances_of_other_pairs_Å": {"Zn–Zn": 3.52}, "lowest_mixture_of_other_formulas": [{"formula": "ScZnGa", "space_group": "P6_3mc", "share_of_atoms": 0.6, "formation_energy_eV_per_atom": -0.617, "structure_is_from": "our own calculations"}, {"formula": "ScGa", "space_group": "Cmcm", "share_of_atoms": 0.4, "formation_energy_eV_per_atom": -0.683, "structure_is_from": "the Materials Project"}], "energy_above_that_mixture_meV_per_atom": 32}, "structure": {"cell": {"a": 10.117, "b": 4.168, "c": 9.779, "beta": 117.11}, "sites": [["Sc", "4i", 0.0098, 0, 0.327], ["Sc", "4i", 0.1797, 0, 0.0953], ["Zn", "4i", 0.2781, 0, 0.6559], ["Ga", "4i", 0.3613, 0, 0.43], ["Ga", "4i", 0.4727, 0, 0.1156]], "relaxed_in": "r²SCAN", "before_relaxation": {"source": "a calculated one from the Alexandria database", "space_group": "C2/m", "cell": {"a": 10.154, "b": 4.214, "c": 9.782, "beta": 116.68}, "sites": [["Sc", "4i", 0.0132, 0, 0.3293], ["Sc", "4i", 0.1786, 0, 0.0942], ["Zn", "4i", 0.2786, 0, 0.6596], ["Ga", "4i", 0.361, 0, 0.4275], ["Ga", "4i", 0.469, 0, 0.1155]]}}, "notes_on_the_results": {"notes": ["Another structure of this formula, one built by analogy with a form of Sc₂MgGa₂, in space group P4/mbm, lies 12 meV per atom above the crystal.", "The magnetic order is undecided, since the lowest states are too close to rank with confidence. DFT often gives a metal weak moments that the real one lacks, so this one's may not be real."]}, "run_times": {"relaxation_and_ground_state": ["The learned potential PET-MAD, first guess at the structure, which DFT may not use (10 atoms): 11 s on 4 vCPUs (AMD EPYC).", "r²SCAN single point, 2 runs (10 atoms): 12 s (200 k-points, light settings) and 19 s (64 k-points, spin-polarised) on 4 vCPUs (AMD EPYC).", "r²SCAN single point, 20 runs (spin-polarised): from 8 s (10 atoms, 240 k-points, light settings) to 83 s (20 atoms, 120 k-points, light settings) on 16 vCPUs, summing to 8.7 min.", "r²SCAN relaxation (10 atoms, 240 k-points, spin-polarised, 5 steps): 64 s on 16 vCPUs (Intel Xeon).", "r²SCAN single point with band energies (10 atoms, 576 k-points, bands at 346 k-points, spin-polarised): 23 s on 16 vCPUs (AMD EPYC).", "Together these used 2.8 vCPU-hours."]}}